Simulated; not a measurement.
{"formula": "Ca5Bi3O", "space_group": "I4/mcm", "property": "surface energy and work function", "of": {"face": "(1 0 1)", "termination": "half a plane of Ca, with Bi at 1.04 Å beneath it as cut"}, "method": {"name": "r²SCAN+rVV10 on a slab", "program": "dft", "known_error": "In our r²SCAN tests, work functions were 0.2 eV too low on average and up to 0.7 (37 faces of 16 crystals), and five elements' mean surface energies within 21% of measurement; compounds' are untested."}, "notes": ["The surface stress is rough: in our test on one face of a metal, it went from 0.8 to 1.9 N/m with the mesh and the thickness.", "The cut leaves half of one plane on each side, and a face that ends in a whole plane can have very different values.", "The cut breaks 18.6 Ca–Bi (3.18 to 3.63 Å) and 11.4 Ca–Ca (3.73 to 3.90 Å) bonds per nm², for the two new faces together.", "The slab is bare and stoichiometric. A learned potential (PET-OMat) chose its cut and starting positions, from which r²SCAN+rVV10 relaxed it. A reconstruction may have been missed, and no other thickness was tried.", "The values leave out spin–orbit coupling."], "caution": "Some of these results are doubtful; see the notes after them.", "structure": {"cell": {"a": 8.345, "c": 14.527}, "sites": [["Ca", "4c", 0, 0, 0], ["Ca", "16l", 0.1451, 0.6451, 0.154], ["Bi", "4a", 0, 0, 0.25], ["Bi", "8h", 0.3509, 0.8509, 0], ["O", "4b", 0, 0.5, 0.25]], "relaxed_in": "r²SCAN+rVV10", "starting_structure": "a calculated one from the Alexandria database", "slab": {"atoms": 72, "thickness_A": 14.5, "surface_cell": {"a": 9.36, "b": 15.06, "gamma": 97.3}}}, "values": {"surface_energy_J_per_m2": 0.74, "work_function_eV": null, "tensile_surface_stress_averaged_over_directions_N_per_m": 0.7, "outer_atoms_move_out_from_slab_middle_A": {"Ca": {"least": -0.46, "greatest": -0.24}}}, "ground_state": {"method": "r²SCAN+rVV10", "program": "dft", "energy_above_hull_meV_per_atom": 19, "magnetic_order": "none"}, "notes_on_the_results": {"notes": ["The crystal has next to no gap, but the slab has one of 0.40 eV, and its Fermi level is taken at the middle of that. So its levels are unreliable, and aren't given as values.", "Relaxing forms new Bi–Bi bonds of 3.27 Å.", "It moves Bi atoms by up to 1.3 Å, so the values are of a face that has rearranged, and may no longer end as it was cut.", "Another cut of this face gives 0.82 J/m²."]}, "run_times": {"this_property": ["The learned potential PET-OMat, first guess at the structure, which DFT may not use (18 atoms): 7 s on 4 vCPUs (Intel Xeon).", "The learned potential PET-OMat, screening and relaxations of candidate slabs, 3 runs (at most 112 atoms): from 43 s (1 face) to 5.0 min (13 faces) on 16 vCPUs, summing to 7.2 min.", "r²SCAN+rVV10 relaxation in a fixed cell, 4 runs (cell with vacuum): from 57 s (54 atoms, 15 k-points, 5 steps) to 3.5 min (72 atoms, 12 k-points, 12 steps) on 16 vCPUs, summing to 7.7 min.", "r²SCAN+rVV10 single point, 2 runs: 5.9 min (18 atoms, 448 k-points) and 6.3 min (54 atoms, 28 k-points, cell with vacuum) on 4 vCPUs (Intel Xeon).", "r²SCAN+rVV10 single point, 4 runs: from 38 s (36 atoms, 49 k-points, cell with vacuum) to 5.2 min (72 atoms, 24 k-points, cell with vacuum) on 16 vCPUs, summing to 9.8 min.", "r²SCAN+rVV10 single point (36 atoms, 216 k-points): 7 s on one H100 GPU.", "r²SCAN+rVV10 single point with band energies (72 atoms, 24 k-points, bands at 14 k-points, cell with vacuum): 13 min on 16 vCPUs (Intel Xeon).", "Together these used 11 vCPU-hours and 7 s of an H100.", "These runs were for 4 cuts of its faces together."]}}